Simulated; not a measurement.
{"formula": "Bi4Si3O12", "space_group": "I-43d", "property": "the electronic and static permittivities, Born charges and optical vibrations at Γ", "method": {"name": "the dielectric response, starting from the crystal as relaxed in r²SCANh", "program": "our DFT code", "run_in": "r²SCANh", "as_run": ["Our DFT code calculated the response to a field and the vibrations at Γ by perturbation theory in r²SCANh, for the relaxed crystal. The force constants come from a coarser k-mesh than usual, and are corrected by the change that r²SCAN shows between the two."], "by_quantity": ["birefringence: r²SCANh, of the electrons alone, at long wavelengths; in size", "refractive index: r²SCANh, of the electrons alone, at long wavelengths"], "in_general": "Perturbation theory gives the electronic permittivity and, except in most magnets, the Born charges. Where it can't take the ground state's functional, another stands in. Harmonic vibrations give the ions' part. Against measurements, r²SCAN's electronic permittivity was typically 5% off (HSE06's 2%), at worst 31% high or 66% low, and the top frequency 3%. Across 120 crystals, r²SCAN's static permittivity was typically 4% off below 20, and 21% above. Our DFT code gives the electrons' response and force constants. A repeat uses VASP. Our own scripts take slopes where runs give only forces or Berry phases, impose symmetry and sum rules, find the modes, and apply Gonze and Lee's formulas."}, "notes": ["Our DFT code calculated the response to a field and the vibrations at Γ by perturbation theory in r²SCANh, for the relaxed crystal. The force constants come from a coarser k-mesh than usual, and are corrected by the change that r²SCAN shows between the two."], "structure": {"cell": {"a": 10.293}, "sites": [["Bi", "16c", 0.0845, 0.0845, 0.0845], ["Si", "12a", 0.375, 0, 0.25], ["O", "48e", 0.0375, 0.1174, 0.6903]], "relaxed_in": "r²SCANh", "starting_structure": "a measured one from the Crystallography Open Database"}, "values": {"electronic_permittivity": 3.75, "static_permittivity": 15.0, "refractive_index": 1.938, "birefringence": 0, "lowest_optical_vibration_at_Γ_in_cm⁻¹": 56, "highest_vibration_at_Γ_without_the_longitudinal_shift_in_cm⁻¹": 998, "highest_vibration_at_Γ_with_the_longitudinal_shift_in_cm⁻¹": 1010}, "notes_on_the_results": {"notes": ["Electronic permittivity ε∞, with the ions held: 3.75. Well below the gap and above the vibrations, the mean gives a refractive index of 1.938.", "Born charges in e, as means over directions: Bi +4.24 (principal values +3.56, +4.59 and +4.59), Si +3.67, O −2.33 (principal values −3.47, −2.36 and −1.17).", "Static permittivity, with the ions free and the cell held: 15.0. Of the 11.2 that the ions add to the mean, 6.60 comes from the vibration at 172 cm⁻¹ (kinetic energy 66% O, 18% Bi and 16% Si) and 1.01 from that at 68 cm⁻¹ (89% Bi). The polar vibrations' mean frequency, weighted by what each adds and taken over inverse squares, is 150 cm⁻¹.", "Optical vibrations at Γ, without the longitudinal shift, run from 56 to 998 cm⁻¹, and number 111. The lowest one's kinetic energy is 86% Bi and 12% O, and the highest one's 61% O and 39% Si. With the field that a long polar wave brings, the highest frequency in any direction is 1010 cm⁻¹."]}, "run_times": {"this_calculation": ["Our DFT code, r²SCANh DFPT Γ-point phonons with their ground state (38 atoms, 2×2×2 k-mesh): 20 min on 32 vCPUs (Intel Xeon).", "Our DFT code, r²SCAN DFPT Γ-point phonons with their ground state, 2 runs (38 atoms): 2.6 min (2×2×2 k-mesh) and 4.4 min (3×3×3 k-mesh) on 16 vCPUs (AMD EPYC).", "Our DFT code, r²SCANh single point (38 atoms, 2×2×2 k-mesh): 32 s on 16 vCPUs (AMD EPYC).", "Our DFT code, r²SCANh DFPT permittivity and Born charges with their ground state (38 atoms, 2×2×2 k-mesh): 2.4 min on 32 vCPUs (Intel Xeon).", "Together these used 14 vCPU-hours."]}}